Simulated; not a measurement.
{"step": "AlH3F* + ZrF3* → ZrHF3* + AlH2F*", "face": "D0₂₃-ZrAl₃(110)", "about": "Part of a network of reactions for the thermal atomic layer deposition of ZrAl3 on itself. The slab was cut from the crystal at rev-vdW-DF2's lattice (a = 4.007, c = 17.296 Å), and is 8.6 Å thick, with its lowest 57% of atoms held and Al outermost. In rev-vdW-DF2 it had the lowest surface energy of 26 endings of 5 low-index faces that aren't polar, each in its smallest cell, at chemical potentials midway between those of the film's equilibria with its two neighbouring solids. In rev-vdW-DF2's tests of this slab with Cl, CO and an adatom, a finer k-mesh than the energies' moved an energy of adsorption by up to 0.03 eV (1.9%), a wider cell (where the site was the same) by 0.01 eV (0.7%), and more held layers by 0.05 eV (3.6%), where the percentages are of those energies' mean size. The film is taken to be this form of the crystal, though it may grow in another, or be amorphous.", "method": "Plane-wave PAW DFT in our DFT code. rev-vdW-DF2 made the structures and vibrations, from starts that learned potentials proposed, and r²SCAN+rVV10, optB88-vdW and RPBE are single points on those structures. optB88-vdW is close kin to rev-vdW-DF2, so their agreement shows little, and RPBE has no dispersion, so it binds large fragments too weakly. A star marks what is adsorbed. Each fragment is alone in its cell on a clean face, where a film that grows is crowded and rough. Energies are electronic, with no zero-point energy unless they say so. The slab is Al66Zr18, with its lowest 48 atoms held, in a cell of 1.47 nm² by 25 Å, with a dipole correction. Its k-mesh is 2×2 shifted for structures and 3×3 shifted for energies, which are extrapolated from a Gaussian smearing of 0.2 eV. Each energy had a search for lower electronic states. rev-vdW-DF2's also tested for a magnet, and the other methods have spin only where it found one. Wavenumbers are with the slab held still, so by the reduced mass the stretch of a bond to one of its atoms is too low, by up to about half where that atom is much the lighter. Reactants and products are each at their lowest found, and apart, from runs that aren't among those timed here. Atoms count as bonded within 1.22 times the sum of their covalent radii plus 0.1 Å, and hollows of different stacking aren't told apart.", "search": "The learned potential PET-MAD began 18 scans and 40 guesses with the bonds half made, and refined the lowest, which it also tried at 24 other places. Another learned potential climbed from 32 copies of the lowest tops. DFT tried 3 of the lowest paths, and a lower one may exist. Moves between sites and conformers are taken to be faster than the step. One calculator jumped between all these structures, which is the likely cause of any warning on its trajectory's energy.", "known_errors": ["Against 15 barriers of small molecules on Ru, Rh, Ir and NiAl, derived from measurements (three are those of functionals that match molecular beams, one of them RPBE), the mean absolute error was 0.41 eV (46% of the mean size) in rev-vdW-DF2, 0.50 (55%) in r²SCAN+rVV10, 0.35 (39%) in optB88-vdW and 0.16 (18%) in RPBE. On average rev-vdW-DF2 put the 7 from the gas 0.56 eV (77%) too low, the 5 splittings on the surface 0.29 eV (31%) too low and the 3 recombinations 0.28 eV (22%) too high. In rev-vdW-DF2, 29 differences between them of over 0.2 eV (0.87 on average) were 58% off, and 86% had the right sign. So rev-vdW-DF2 missed our pass mark (0.2 eV and 25%, with differences under 50% off and 85% right in sign). RPBE met it. Trends between faces are barely tested. No measured case had a halogen, a precursor or a large ligand, or was on Mo or a silicide.", "In all 26 whole reactions that were checked against tabulated enthalpies (of metal halides, carbonyls and RuO₄), all four methods put the way from the gaseous precursor to the film too far uphill, by a mean 1.6 to 1.9 eV a molecule (47% to 57% of the mean size). Their spread doesn't show this error, and how it's shared among the steps is unknown.", "A random 162 steps were searched again on PET-MAD alone, about three times as hard and from another seed. In rev-vdW-DF2 its top was over 0.1 eV lower (about 14% of a typical barrier) in 24, and that much higher in 11. Only 10 of the lower ones were converged saddles that lead to the products, and those were at most 0.5 eV lower.", "As a test of the program alone, VASP made r²SCAN+rVV10 single points on the same structures for 1099 steps of smaller fragments without spin. Its barriers differed from our DFT code's by a mean 0.004 eV (0.6% of their mean size), and by at most 0.03."], "outcome": "The top is a saddle that was converged on DFT's forces, with a negative curvature along its mode. DFT relaxations from its two sides gave the structures before and after it. Those could stop at 0.05 eV/Å, so either may be a shelf and no true minimum.", "top_above_the_reactants_eV": {"rev-vdW-DF2": 0.3, "r²SCAN+rVV10": 0.31, "optB88-vdW": 0.34, "RPBE": 0.17, "range": "0.17 eV, 61% of their mean size (0.04 eV without RPBE)"}, "reaction_energy_eV": {"rev-vdW-DF2": -0.82, "r²SCAN+rVV10": -0.89, "optB88-vdW": -0.84, "RPBE": -0.71, "range": "0.18 eV, 22% of their mean size (0.07 eV without RPBE)", "signs": "agree"}, "rates": {"about": "By transition-state theory, at kT/h over the highest in free energy of the top and the two sides, with no tunnelling, diffusion or count of equivalent paths. Where two fragments meet, a constant is per site, and is to be multiplied by both coverages. The adsorbate's atoms vibrate harmonically on a rigid slab, with imaginary modes and those under 50 cm⁻¹ raised to that, which understates the entropy of what is loosely bound.", "°C": [200, 300, 400], "forward": {"rev-vdW-DF2_zero_point_change_to_the_top_eV": -0.07, "rev-vdW-DF2_prefactor_over_the_top_at_300_°C_per_s": "1.5e+13", "log10_rate_constant_per_s": {"rev-vdW-DF2": [10.8, 11.3, 11.6], "r²SCAN+rVV10": [10.6, 11.1, 11.4], "optB88-vdW": [10.3, 10.8, 11.2], "RPBE": [12.2, 12.4, 12.5], "range": [1.9, 1.6, 1.3], "range_without_RPBE": [0.5, 0.5, 0.4]}}, "backward": {"rev-vdW-DF2_zero_point_change_to_the_top_eV": -0.07, "rev-vdW-DF2_prefactor_over_the_top_at_300_°C_per_s": "7.5e+13", "log10_rate_constant_per_s": {"rev-vdW-DF2": [2.7, 4.7, 6.1], "r²SCAN+rVV10": [1.8, 3.9, 5.5], "optB88-vdW": [2.0, 4.1, 5.6], "RPBE": [5.3, 6.8, 7.9], "range": [3.5, 2.9, 2.4], "range_without_RPBE": [0.9, 0.8, 0.6]}}}, "in_rev-vdW-DF2": {"apart": {"AlH3F*": "Al to 2 Al and 1 Zr; F to 1 Al; H to 1 Al; H to 1 Al and 1 Zr", "ZrF3*": "Zr to 5 Al; F to 1 Al (×2)", "AlH2F*": "Al to 3 Al and 1 Zr; F to 1 Al; H to 1 Al", "ZrHF3*": "Zr to 4 Al and 1 Zr; F to 1 Al (×3); H to 1 Al"}, "along_the_path": {"before": {"eV_against_the_top_on_the_structures_mesh": -0.07, "parting_Al1–H5_Å": 1.76, "forming_H5–Zr6_Å": 3.47, "bonded": "Al to 4 Al and 1 Zr; F to 1 Al (×2); H to 1 Al (×3); Zr to 4 Al and 1 Zr"}, "top": {"eV_against_the_top_on_the_structures_mesh": 0.0, "parting_Al1–H5_Å": 2.02, "forming_H5–Zr6_Å": 2.72, "bonded": "Al to 4 Al and 1 Zr; F to 1 Al (×2); H to 1 Al (×3); Zr to 3 Al and 1 Zr"}, "after": {"eV_against_the_top_on_the_structures_mesh": -0.53, "parting_Al1–H5_Å": 2.79, "forming_H5–Zr6_Å": 2.05, "bonded": "Al to 3 Al and 1 Zr; F to 1 Al (×2); H to 1 Al (×2); Zr to 3 Al and 1 Zr"}}, "at_the_top": {"bonds_to_the_slab_Å": {"Al1–Al(s)": [2.74, 2.76, 2.82, 2.86], "Al1–Zr(s)": [2.81], "F2–Al(s)": [1.9], "H3–Al(s)": [1.81], "H4–Al(s)": [1.97], "H5–Al(s)": [1.74], "Zr6–Al(s)": [2.99, 3.06, 3.51], "Zr6–Zr(s)": [3.23], "F9–Al(s)": [1.91]}, "own_bonds_Å": {"Al1–F2": 1.88, "Al1–H3": 1.81, "Al1–H4": 1.74, "Al1–H5": 2.02, "Zr6–F7": 1.92, "Zr6–F8": 1.91, "Zr6–F9": 2.08}, "bader_charge_e": -1.99, "bader_charges_e": {"Al1": 1.49, "F2": -0.96, "H3": -0.8, "H4": -0.78, "H5": -0.77, "Zr6": 2.07, "F7": -0.68, "F8": -0.68, "F9": -0.86}, "work_function_eV": {"clean": 4.21, "with_it": 4.58}, "d_band_centre_of_the_bonded_atoms_when_clean_eV": 1.24, "largest_move_of_a_slab_atom_Å": 0.23, "wavenumbers_cm-1": "253i 39 64 76 97 103 143 150 164 171 203 235 252 271 302 422 438 584 606 618 631 754 808 967 1161 1275 1313", "structure_Å": "Al1 0.00 0.00 1.19; F2 1.84 -0.04 1.58; H3 -0.15 1.72 1.72; H4 -0.06 -1.69 1.61; H5 -1.95 0.30 1.64; Zr6 -3.58 2.48 1.76; F7 -4.38 1.02 2.72; F8 -2.41 3.55 2.82; F9 -5.40 3.49 1.71; Zr(s) -0.09 0.07 -1.62; Al(s) -0.48 2.47 0.11; Al(s) -2.46 0.35 -0.02; Al(s) 2.49 -0.41 -0.17; Al(s) 0.40 -2.46 -0.15; Zr(s) -2.99 2.91 -1.39; Al(s) -5.68 3.57 -0.17"}}, "run_times": ["a search for a fragment's poses with the learned potential PET-MAD (89 atoms): 285 s on 16 vCPUs (Intel Xeon).", "a search for a step's saddles with the learned potential PET-MAD (93 atoms): 2,138 s on 16 vCPUs (Intel Xeon).", "rev-vdW-DF2 search for a saddle and its ends in our DFT code, with the learned potential PET-MAD choosing the steps (93 atoms): 631 s on 16 vCPUs (AMD EPYC).", "rev-vdW-DF2 relaxation of a slab in our DFT code (84 atoms): 34 s on 16 vCPUs (Intel Xeon).", "rev-vdW-DF2 single point on a slab in our DFT code, with a search for lower electronic states, 3 runs (84 to 93 atoms): 63 to 272 s each on 16 vCPUs (AMD EPYC, Intel Xeon).", "r²SCAN+rVV10 single point on a slab in our DFT code, with a search for lower electronic states, 2 runs (84 to 93 atoms): 99 to 104 s each on 16 vCPUs (AMD EPYC).", "optB88-vdW single point on a slab in our DFT code, with a search for lower electronic states, 2 runs (84 to 93 atoms): 56 to 138 s each on 16 vCPUs (AMD EPYC, Intel Xeon).", "RPBE single point on a slab in our DFT code, with a search for lower electronic states, 2 runs (84 to 93 atoms): 30 to 31 s each on 16 vCPUs (AMD EPYC).", "searches for saddles and their ends with a learned potential, and not DFT (93 atoms): 40 s on one shared H100.", "rev-vdW-DF2 force constants of an adsorbate by finite differences in our DFT code, 2 runs (93 atoms): 495 to 1,184 s each on 16 vCPUs (Intel Xeon)."]}